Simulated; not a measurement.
{"formula": "BaCeCuS3", "space_group": "Cmcm", "property": "electric field gradients and quadrupole couplings", "method": {"name": "r²SCAN+rVV10", "program": "dft", "known_error": "In our tests on 74 crystals, none a known magnet or with a U, 83 quadrupole couplings lay typically 10% from the measured ones, but small ones can be far off, and in four salts with nearly degenerate d orbitals Fe's Mössbauer splittings were mostly 1.6 to 3 times too large."}, "notes": ["The gradients are for atoms at rest. Vzz is the tensor's principal value of largest size. A coupling is the size of eQVzz/h, for the isotope's tabulated quadrupole moment Q (Stone, IAEA, INDC(NDS)-0833, 2021). A site's number counts its element's sites in the structure's order.", "Spin–orbit coupling is left out, which can move the gradients at and beside Ce. In our tests it moved some heavy elements' by next to nothing, and Bi's in Bi₂Se₃ by over half.", "The gradients are those of the magnetic state, whose order, uneven filling of the orbitals or slight distortion can give a site a gradient or an asymmetry that the structure's symmetry forbids. Where it makes a site's atoms differ, the largest is given. An NQR line leaves out the hyperfine field of that order, which would split it.", "The remaining notes are on the crystal's structure and ground state.", "r²SCAN leaves the 4f electron of trivalent Ce at the Fermi level, which can make an insulator a metal. A partly filled 4f shell has several states in r²SCAN, and a calculation can end in one that is up to 0.1 eV per atom above the lowest.", "Beside the open 4f shell of trivalent Ce, Eu or Yb, the gap in r²SCAN+rVV10 usually opens at the 4f levels, and was 4 to 8 times too narrow in our tests on five oxides.", "r²SCAN+rVV10 can choose the wrong magnetic order, or give one to a crystal that really has none."], "caution": "Some of these results are doubtful; see the notes after them.", "structure": {"cell": {"a": 4.105, "b": 13.39, "c": 10.625}, "sites": [["Ba", "4c", 0, 0.2563, 0.25], ["Ce", "4a", 0, 0, 0], ["Cu", "4c", 0, 0.5329, 0.25], ["S", "4c", 0, 0.9344, 0.25], ["S", "8f", 0, 0.3642, 0.5732]], "relaxed_in": "r²SCAN+rVV10", "starting_structure": "a calculated one from the Open Quantum Materials Database"}, "values": {"sites": {"Ba": {"Vzz_1e21_V_per_m2": 3.3, "asymmetry": 0.26, "isotope": "137Ba", "quadrupole_coupling_size_MHz": 18.8, "highest_NQR_line_MHz": 9.51}, "Ce": {"Vzz_1e21_V_per_m2": null}, "Cu": {"Vzz_1e21_V_per_m2": -1.87, "asymmetry": 0.19, "Vzz_axis": "along c", "isotope": "63Cu", "quadrupole_coupling_size_MHz": 9.94, "highest_NQR_line_MHz": 5.0}, "S1": {"Vzz_1e21_V_per_m2": 5.62, "asymmetry": 0.91, "isotope": "33S", "quadrupole_coupling_size_MHz": 9.43, "highest_NQR_line_MHz": 5.33}, "S2": {"Vzz_1e21_V_per_m2": 5.36, "asymmetry": 0.12, "isotope": "33S", "quadrupole_coupling_size_MHz": 8.99, "highest_NQR_line_MHz": 4.51}}}, "ground_state": {"method": "r²SCAN+rVV10", "program": "dft", "energy_above_hull_meV_per_atom": 0, "magnetic_order": "antiferromagnetic", "kind_of_order_is_decided_in_this_method": false}, "notes_on_the_results": {"notes": ["In 10²¹ V/m², Vzz comes out as +4.05 (asymmetry 0.42) at Ce. That isn't given as a value, since the f shell may be partly filled, and this calculation can't be relied on for which of its orbitals are filled.", "By Löwdin's projections, Cu's d orbitals hold 9.77 electrons, and dxy + dx²−y² − (dxz + dyz)/2 − dz² is +0.02, with z along the axis of Vzz. These counts move charge from anions to cations, so they compare only between sites with like neighbours, and to about 0.03 electron. A positive imbalance makes Vzz more positive, but uneven p orbitals, which aren't counted, often outweigh it.", "Where the asymmetry is near 1, Vzz's sign and axis say little.", "The remaining notes are on the crystal's structure and ground state.", "The magnetic order is undecided, since the lowest states are too close to rank with confidence.", "The gap depends on the order: in r²SCAN+rVV10 and on the same k-points, another state, with a net moment of 1.0 μB per formula unit, has a gap that is 0.08 eV narrower."]}, "run_times": {"this_property": ["r²SCAN+rVV10 single point with electric field gradients (24 atoms, 72 k-points, spin-polarised): 2.1 min on 16 vCPUs (Intel Xeon).", "r²SCAN+rVV10 single point (24 atoms, 72 k-points, spin-polarised): 93 s on 16 vCPUs (AMD EPYC).", "Together these used 58 vCPU-minutes."]}}